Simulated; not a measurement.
{"series": "Responses to fields and strains: Fluorite oxides with 4 Gd on cation sites and 2 anion vacancies, in a cell of 32 formula units, as a (111) film at 0% strain", "what_changes": "the host", "about": "These values are gathered from the members' own records, and the series may have further members that aren't given here. A pair of members is compared in the methods that have both. The methods disagree on it if two put it in opposite orders, each by more than any stated margin, and it's otherwise too close to tell if one is within that margin. Signs are counted likewise. A percentage is null where the mean size is within the margin. Agreement between methods doesn't show that they're right.", "quantities": [{"quantity": "the polar phase's static permittivity normal to the film", "methods_and_checks": ["DFT, for one domain at 0 K, from structures that the learned potential PET-MAD proposed. Each functional has its own relaxations. Against measurements, the static permittivity of stress-free cells in r²SCAN+rVV10 had errors of −31 to +145% (8 values) in HfO2 and its alloys and −11 to +27% (6 values) in ZrO2 and its alloys."], "members": [{"member": "Hf0.5Zr0.5O2", "r²SCAN+rVV10": 23.9, "r²SCAN": 24.4, "PBEsol": 25.4, "LDA": 25.2}, {"member": "HfO2", "r²SCAN+rVV10": 21.6, "r²SCAN": 22.1, "PBEsol": 23.1, "LDA": 22.4}, {"member": "ZrO2", "note": "Its own record lists a doubt. Of two searches for the stress-free polar phase, before any neutral vacancy was added, the less distorted cell was kept, which lay 16% of the way to another phase or variant. The other, at 45%, was 22 meV per formula unit lower in r²SCAN+rVV10.", "r²SCAN+rVV10": 25.3, "r²SCAN": 25.7, "PBEsol": 26.4, "LDA": 29.1}], "agreement": {"margin": 0.3, "all methods": {"on_each_member's_sign": {"agree": 3, "disagree": 0}, "on_each_pair's_order": {"agree": 3, "disagree": 0}}, "r²SCAN against r²SCAN+rVV10": {"on_each_member's_sign": {"agree": 3, "disagree": 0}, "on_each_pair's_order": {"agree": 3, "disagree": 0}, "mean_difference": 0.467, "mean_absolute_difference_as_percent_of_the_mean_size": 2.0, "mean_absolute_difference_in_changes_between_members_as_percent_of_their_mean_size": 2.7}, "PBEsol against r²SCAN+rVV10": {"on_each_member's_sign": {"agree": 3, "disagree": 0}, "on_each_pair's_order": {"agree": 3, "disagree": 0}, "mean_difference": 1.37, "mean_absolute_difference_as_percent_of_the_mean_size": 5.8, "mean_absolute_difference_in_changes_between_members_as_percent_of_their_mean_size": 10.8}, "LDA against r²SCAN+rVV10": {"on_each_member's_sign": {"agree": 3, "disagree": 0}, "on_each_pair's_order": {"agree": 3, "disagree": 0}, "mean_difference": 1.97, "mean_absolute_difference_as_percent_of_the_mean_size": 8.3, "mean_absolute_difference_in_changes_between_members_as_percent_of_their_mean_size": 81.1}}}, {"quantity": "the polar phase's e33, in C/m²", "methods_and_checks": ["DFT, for one domain at 0 K, from structures that the learned potential PET-MAD proposed. Each functional has its own relaxations. Signs are for an axis along the polarisation, as counted from the fluorite structure. This quantity wasn't checked against measurements in HfO2 or ZrO2."], "members": [{"member": "Hf0.5Zr0.5O2", "r²SCAN+rVV10": -0.75, "r²SCAN": -0.58, "PBEsol": -0.63, "LDA": -0.83}, {"member": "HfO2", "r²SCAN+rVV10": -0.75, "r²SCAN": -0.72, "PBEsol": -0.64, "LDA": -0.81}, {"member": "ZrO2", "note": "Its own record lists a doubt. Of two searches for the stress-free polar phase, before any neutral vacancy was added, the less distorted cell was kept, which lay 16% of the way to another phase or variant. The other, at 45%, was 22 meV per formula unit lower in r²SCAN+rVV10.", "r²SCAN+rVV10": -0.98, "r²SCAN": -0.8, "PBEsol": -0.91, "LDA": -0.55}], "agreement": {"margin": 0.015, "all methods": {"on_each_member's_sign": {"agree": 3, "disagree": 0}, "on_each_pair's_order": {"agree": 0, "disagree": 3}}, "r²SCAN against r²SCAN+rVV10": {"on_each_member's_sign": {"agree": 3, "disagree": 0}, "on_each_pair's_order": {"agree": 2, "disagree": 0, "too_close_to_tell": 1}, "mean_difference": 0.127, "mean_absolute_difference_as_percent_of_the_mean_size": 15.3, "mean_absolute_difference_in_changes_between_members_as_percent_of_their_mean_size": 65.2}, "PBEsol against r²SCAN+rVV10": {"on_each_member's_sign": {"agree": 3, "disagree": 0}, "on_each_pair's_order": {"agree": 2, "disagree": 0, "too_close_to_tell": 1}, "mean_difference": 0.1, "mean_absolute_difference_as_percent_of_the_mean_size": 12.1, "mean_absolute_difference_in_changes_between_members_as_percent_of_their_mean_size": 21.7}, "LDA against r²SCAN+rVV10": {"on_each_member's_sign": {"agree": 3, "disagree": 0}, "on_each_pair's_order": {"agree": 0, "disagree": 2, "too_close_to_tell": 1}, "mean_difference": 0.0967, "mean_absolute_difference_as_percent_of_the_mean_size": 23.0, "mean_absolute_difference_in_changes_between_members_as_percent_of_their_mean_size": 221.7}}}, {"quantity": "the polar phase's d33 with its plane clamped, in pm/V", "methods_and_checks": ["DFT, for one domain at 0 K, from structures that the learned potential PET-MAD proposed. Each functional has its own relaxations. Signs are for an axis along the polarisation, as counted from the fluorite structure. This quantity wasn't checked against measurements in HfO2 or ZrO2."], "members": [{"member": "Hf0.5Zr0.5O2", "r²SCAN+rVV10": -0.34, "r²SCAN": -0.7, "PBEsol": -0.07, "LDA": 1.48}, {"member": "HfO2", "r²SCAN+rVV10": -0.74, "r²SCAN": -1.0, "PBEsol": -0.58, "LDA": 0.26}, {"member": "ZrO2", "note": "Its own record lists a doubt. Of two searches for the stress-free polar phase, before any neutral vacancy was added, the less distorted cell was kept, which lay 16% of the way to another phase or variant. The other, at 45%, was 22 meV per formula unit lower in r²SCAN+rVV10.", "r²SCAN+rVV10": -0.42, "r²SCAN": -0.54, "PBEsol": -0.3, "LDA": 2.07}], "agreement": {"margin": 0.05, "all methods": {"on_each_member's_sign": {"agree": 0, "disagree": 3}, "on_each_pair's_order": {"agree": 2, "disagree": 1}}, "r²SCAN against r²SCAN+rVV10": {"on_each_member's_sign": {"agree": 3, "disagree": 0}, "on_each_pair's_order": {"agree": 2, "disagree": 1}, "mean_difference": -0.247, "mean_absolute_difference_as_percent_of_the_mean_size": 49.3, "mean_absolute_difference_in_changes_between_members_as_percent_of_their_mean_size": 60.0}, "PBEsol against r²SCAN+rVV10": {"on_each_member's_sign": {"agree": 3, "disagree": 0}, "on_each_pair's_order": {"agree": 3, "disagree": 0}, "mean_difference": 0.183, "mean_absolute_difference_as_percent_of_the_mean_size": 36.7, "mean_absolute_difference_in_changes_between_members_as_percent_of_their_mean_size": 37.5}, "LDA against r²SCAN+rVV10": {"on_each_member's_sign": {"agree": 0, "disagree": 3}, "on_each_pair's_order": {"agree": 2, "disagree": 1}, "mean_difference": 1.77, "mean_absolute_difference_as_percent_of_the_mean_size": 354.0, "mean_absolute_difference_in_changes_between_members_as_percent_of_their_mean_size": 372.5}}}, {"quantity": "the tetragonal phase's static permittivity normal to the film, with its fourfold axis at about 55° to the film's normal", "methods_and_checks": ["DFT, for one domain at 0 K, from structures that the learned potential PET-MAD proposed. Each functional has its own relaxations. Against measurements, the static permittivity of stress-free cells in r²SCAN+rVV10 had errors of −31 to +145% (8 values) in HfO2 and its alloys and −11 to +27% (6 values) in ZrO2 and its alloys."], "members": [{"member": "Hf0.5Zr0.5O2", "note": "In r²SCAN+rVV10 it's nearer to the cubic phase than to the tetragonal one. In every method the tetragonal cell has distorted with the cell's own period, and only 48 to 62% of the Hf and Zr that could have eight bonds keep them. That can halve its permittivity.", "r²SCAN+rVV10": 27.0, "r²SCAN": 27.9, "PBEsol": 28.6, "LDA": 26.5}, {"member": "HfO2", "note": "In every method the tetragonal cell has distorted with the cell's own period, and only 52 to 57% of the Hf and Zr that could have eight bonds keep them. That can halve its permittivity.", "r²SCAN+rVV10": 30.3, "r²SCAN": 31.8, "PBEsol": 27.8, "LDA": 27.2}, {"member": "ZrO2", "note": "In every method the tetragonal cell has distorted with the cell's own period, and only 57 to 76% of the Hf and Zr that could have eight bonds keep them. That can halve its permittivity.", "r²SCAN+rVV10": 29.6, "r²SCAN": 30.5, "PBEsol": 31.6, "LDA": 29.9}], "agreement": {"margin": 0.3, "all methods": {"on_each_member's_sign": {"agree": 3, "disagree": 0}, "on_each_pair's_order": {"agree": 1, "disagree": 2}}, "r²SCAN against r²SCAN+rVV10": {"on_each_member's_sign": {"agree": 3, "disagree": 0}, "on_each_pair's_order": {"agree": 3, "disagree": 0}, "mean_difference": 1.1, "mean_absolute_difference_as_percent_of_the_mean_size": 3.8, "mean_absolute_difference_in_changes_between_members_as_percent_of_their_mean_size": 18.2}, "PBEsol against r²SCAN+rVV10": {"on_each_member's_sign": {"agree": 3, "disagree": 0}, "on_each_pair's_order": {"agree": 1, "disagree": 2}, "mean_difference": 0.367, "mean_absolute_difference_as_percent_of_the_mean_size": 7.0, "mean_absolute_difference_in_changes_between_members_as_percent_of_their_mean_size": 136.4}, "LDA against r²SCAN+rVV10": {"on_each_member's_sign": {"agree": 3, "disagree": 0}, "on_each_pair's_order": {"agree": 2, "disagree": 1}, "mean_difference": -1.1, "mean_absolute_difference_as_percent_of_the_mean_size": 4.5, "mean_absolute_difference_in_changes_between_members_as_percent_of_their_mean_size": 103.0}}}]}